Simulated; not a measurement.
{"formula": "YAu7Al5", "space_group": "Imm2", "property": "orbital make-up of the electronic states", "method": {"name": "r²SCAN, with Löwdin's projections of the states", "program": "our DFT code", "known_error": "In our tests on 61 crystals, our DFT code and VASP agreed within 0.05 eV on a centre and 1 point on a share nine times in ten, but another choice of orbitals often changes a share by 10 to 60% of itself, and typically moves a centre by 0.1 eV, or by 0.3 for an early metal's d and 0.7 for a metal's p."}, "notes": ["Our DFT code projects the states on free atoms' orbitals, made orthogonal by Löwdin's method, and our own script averages over energy, so counts and shares are approximate.", "A shell's centre is the mean energy of the middle 80% of its filled states, over all its element's atoms, and its marks are the means around their 10% and 90% points. Its count includes its share of the bonds, so a formally empty shell has one too.", "Energies are from the Fermi level, and states are counted down to −12 eV, or −17 for Y 4d and Al 3p. A shell may have gaps between its marks, so its centre is a mean and needn't be a level. Weight in a distant band can pull a mark far out, and the centre too.", "Densities of states are of both spins, and are converged to about 5%, except beside narrow peaks and in dips. Those at the Fermi level are averaged over about 0.1 eV, so beside a steep edge they take in its tail.", "The rest of the states lies in shells that aren't named, such as most elements' outer s, or in no orbital, as between the atoms. Most metals' empty p shells aren't projected on, so their neighbours' counts and shares take in part of that weight.", "The d shell of Y is wide enough to take in part of the neighbours' states, so its weight in the filled states and at the Fermi level can be too high.", "These states are calculated without spin–orbit coupling, which would split Au 5d."], "structure": {"cell": {"a": 5.483, "b": 9.242, "c": 8.956}, "sites": [["Y", "2a", 0, 0, 0], ["Au", "2a", 0, 0, 0.3184], ["Au", "2a", 0, 0, 0.6715], ["Au", "2b", 0, 0.5, 0.2709], ["Au", "4d", 0, 0.3091, 0.5206], ["Au", "4d", 0, 0.3325, 0.9901], ["Al", "2b", 0, 0.5, 0.7447], ["Al", "8e", 0.2452, 0.2567, 0.2563]], "relaxed_in": "r²SCAN", "starting_structure": "a calculated one from the Alexandria database"}, "values": {"filled_shells": {"Y 4d": {"electrons_per_atom": 2.2, "centre_eV": -3.19, "lower_mark_eV": -7.2, "upper_mark_eV": -0.3}, "Au 5d": {"electrons_per_atom": 9.6, "centre_eV": -5.38, "lower_mark_eV": -6.9, "upper_mark_eV": -3.7}, "Al 3p": {"electrons_per_atom": 2.5, "centre_eV": -4.53, "lower_mark_eV": -8.6, "upper_mark_eV": -0.8}}, "states_at_the_fermi_level_per_eV_per_atom": 0.23, "mean_states_per_eV_per_atom_in_ranges_from_the_fermi_level": {"−1.5 to 0 eV": 0.32, "−0.3 to 0 eV": 0.28, "0 to 0.3 eV": 0.27, "0 to 1.5 eV": 0.28}, "shares_at_the_fermi_level_percent": {"Al 3p": 35, "Y 4d": 18, "Au 5d": 16, "the rest": 32}, "states_at_the_fermi_level_per_eV_per_atom_of_its_element": {"Y 4d": 0.54, "Au 5d": 0.068, "Al 3p": 0.21}}, "ground_state": {"method": "r²SCAN", "program": "our DFT code", "energy_above_hull_meV_per_atom": 40, "magnetic_order": "none"}, "notes_on_the_results": {"notes": ["Within 1.5 eV of the Fermi level the density of states, per eV and atom and averaged over about 0.1 eV, is highest (0.39) at +1.05 eV. Within 1.5 eV of the Fermi level it is lowest (0.21) at +0.40 eV."]}, "run_times": {"this_property": ["Our DFT code, r²SCAN single point with density of states (13 atoms, 8×8×8 k-mesh, 14×14×14 k-mesh for the density of states): 76 s on 16 vCPUs (AMD EPYC)."]}}